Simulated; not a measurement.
{"formula": "LiSr2RuO6", "space_group": "P2_1/c", "property": "band gap", "method": {"name": "HSE06, without phonons or spin–orbit coupling", "program": "dft", "known_error": "In our one test on a magnet of a 4d or 5d metal HSE06's gap was about 2 eV wider than the measured one, and in 44 magnetic insulators of 3d metals it missed by 0.7 eV on average."}, "notes": ["The least direct gap is taken within one spin.", "HSE06's band edges were sought on its k-mesh, at points where the ground state's bands lie at or near their edges, and where its own levels pointed to a narrower gap. So a place that symmetry doesn't fix is usually taken from those bands, and is only rough.", "An atomic sphere holds only a third to three quarters of a 4d or 5d ion's spin.", "Coordinates of k are in the reciprocal axes of the conventional cell.", "The remaining notes are on the crystal's structure and ground state.", "Without a U, r²SCAN can turn an insulating oxide or halide with moments into a metal.", "r²SCAN can give a metal moments that are too large, or that the real one lacks, and can choose the wrong order."], "caution": "Some of these results are doubtful; see the notes after them.", "values": {"band_gap_eV": 0.8, "gap_type": "indirect", "valence_top_at": "near k = (0.42, 0.43, 0.08)", "conduction_bottom_at": "Γ", "least_direct_gap_eV": 1.01, "least_direct_gap_at": "near k = (0.15, 0.18, −0.12)", "sizes_of_the_largest_moments_within_atomic_spheres_μB": {"Ru": 0.53}}, "structure": {"cell": {"a": 5.56, "b": 5.507, "c": 9.551, "beta": 125.53}, "sites": [["Li", "2a", 0, 0, 0], ["Sr", "4e", 0.2501, 0.0065, 0.7493], ["Ru", "2d", 0.5, 0, 0.5], ["O", "4e", 0.2199, 0.0011, 0.2608], ["O", "4e", 0.2741, 0.7307, 0.0212], ["O", "4e", 0.2923, 0.2503, 0.0208]], "relaxed_in": "r²SCAN", "starting_structure": "a calculated one from the Alexandria database"}, "ground_state": {"method": "r²SCAN", "program": "dft", "energy_above_hull_meV_per_atom": 11, "band_gap_eV": 0.0, "magnetic_order": "ferromagnetic"}, "notes_on_the_results": {"notes": ["Both edges belong to the majority spin.", "HSE06 can hold up moments and open a false gap in a compound of a 4d or 5d metal that is really a metal, as many ruthenates and molybdates are.", "The structure was relaxed as a metal's, since r²SCAN leaves it no gap.", "The remaining notes are on the crystal's structure and ground state.", "The ground state leaves out spin–orbit coupling, which is strong on Ru, and can change or remove the moments, and with them the order and any gap."]}, "run_times": {"this_property": ["HSE06 single point with band energies, 4 runs (20 atoms, 64 k-points, spin-polarised): from 3.6 min to 8.8 min (both of those: bands at 9 k-points) on 16 vCPUs (Intel Xeon), summing to 21 min.", "PBEsol+U single point, 4 runs (20 atoms, 12 k-points, spin-polarised): 16 to 30 s each on 4 vCPUs (Intel Xeon), summing to 80 s.", "PBEsol+U search for the lowest filling of the orbitals (20 atoms, 12 k-points, spin-polarised, light settings): 3.3 min on 4 vCPUs (Intel Xeon).", "Together these used 6.0 vCPU-hours."]}}